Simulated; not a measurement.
{"formula": "ZrNb2Ru", "space_group": "Immm", "property": "orbital make-up of the electronic states", "method": {"name": "r²SCAN, with Löwdin's projections of the states", "program": "our DFT code", "known_error": "In our tests on 61 crystals, our DFT code and VASP agreed within 0.05 eV on a centre and 1 point on a share nine times in ten, but another choice of orbitals often changes a share by 10 to 60% of itself, and typically moves a centre by 0.1 eV, or by 0.3 for an early metal's d and 0.7 for a metal's p."}, "notes": ["Our DFT code projects the states on free atoms' orbitals, made orthogonal by Löwdin's method, and our own script averages over energy, so counts and shares are approximate.", "A shell's centre is the mean energy of the middle 80% of its filled states, over all its element's atoms, and its marks are the means around their 10% and 90% points. Its count includes its share of the bonds, so a formally empty shell has one too.", "Energies are from the Fermi level, and states are counted down to −12 eV, or −17 for Zr 4d and Nb 4d. A shell may have gaps between its marks, so its centre is a mean and needn't be a level. Weight in a distant band can pull a mark far out, and the centre too.", "Densities of states are of both spins, and are converged to about 5%, except beside narrow peaks and in dips. Those at the Fermi level are averaged over about 0.1 eV, so beside a steep edge they take in its tail.", "The rest of the states lies in shells that aren't named, such as most elements' outer s, or in no orbital, as between the atoms. Most metals' empty p shells aren't projected on, so their neighbours' counts and shares take in part of that weight."], "structure": {"cell": {"a": 3.257, "b": 4.51, "c": 9.679}, "sites": [["Zr", "2a", 0, 0, 0], ["Nb", "4j", 0.5, 0, 0.2612], ["Ru", "2c", 0.5, 0.5, 0]], "relaxed_in": "r²SCAN", "starting_structure": "a calculated one from the Alexandria database"}, "values": {"filled_shells": {"Zr 4d": {"electrons_per_atom": 2.9, "centre_eV": -2.43, "lower_mark_eV": -4.1, "upper_mark_eV": -0.7}, "Nb 4d": {"electrons_per_atom": 4.2, "centre_eV": -2.1, "lower_mark_eV": -3.9, "upper_mark_eV": -0.6}, "Ru 4d": {"electrons_per_atom": 7.3, "centre_eV": -2.82, "lower_mark_eV": -4.0, "upper_mark_eV": -1.4}}, "states_at_the_fermi_level_per_eV_per_atom": 0.52, "mean_states_per_eV_per_atom_in_ranges_from_the_fermi_level": {"−1.5 to 0 eV": 0.9, "−0.3 to 0 eV": 0.54, "0 to 0.3 eV": 0.55, "0 to 1.5 eV": 0.96}, "shares_at_the_fermi_level_percent": {"Nb 4d": 49, "Zr 4d": 23, "Ru 4d": 11, "the rest": 18}, "states_at_the_fermi_level_per_eV_per_atom_of_its_element": {"Zr 4d": 0.47, "Nb 4d": 0.5, "Ru 4d": 0.22}}, "ground_state": {"method": "r²SCAN", "program": "our DFT code", "energy_above_hull_meV_per_atom": 56, "magnetic_order": "none"}, "notes_on_the_results": {"notes": ["Within 1.5 eV of the Fermi level the density of states, per eV and atom and averaged over about 0.1 eV, is highest (1.53) at +1.10 eV. Within 1.5 eV of the Fermi level it is lowest (0.52) at the Fermi level."]}, "run_times": {"this_property": ["Our DFT code, r²SCAN single point with density of states (4 atoms, 12×12×12 k-mesh, 21×21×21 k-mesh for the density of states): 20 s on 16 vCPUs (AMD EPYC)."]}}